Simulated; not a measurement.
{"formula": "CuFeO", "space_group": "P4/nmm", "property": "optical response and colour of a metal", "method": {"name": "r²SCAN", "program": "dft", "known_error": "In our tests on 21 metals, its reflectance near 633 nm missed the measured one by 4 percentage points in the median, but by 19 to 28 in copper, TiN and AuAl₂, and in an earlier test by 38 in VN."}, "notes": ["The spectrum is that of independent particles, without local fields or spin–orbit coupling. The free electrons' damping isn't calculated, but taken as 0.1 eV. The transitions between bands are smeared by 0.1 eV, and their lifetimes, which would smooth peaks and dips, are left out.", "A reflectance is a flat surface's at normal incidence, and the colour is that of its mirror reflection in daylight. They and ε are means over polarisations. The film is free-standing and has that mean ε, and the sunlight is AM1.5G. The sphere is far smaller than the wavelength, and a value for a range is a mean over photon energy. The dip is the lowest clear local minimum from 390 to 750 nm, and its place is only rough.", "r²SCAN puts the filled d bands of Cu too high, so any transitions from them begin too low, in a true metal by some tenths of an eV. These are the figures of the magnetic order that is given, and can change much with that order. The plasma energy and colour can be far off if the moments are false.", "The remaining notes are on the crystal's structure and ground state.", "r²SCAN binds monovalent Cu in oxides too weakly against divalent Cu and the metal, by about 0.1 eV for each Cu atom in our test against measurement. So it makes Cu₂O unstable against CuO and Cu, though the real one is stable.", "Without a U, r²SCAN can turn an insulating oxide or halide with moments into a metal.", "r²SCAN can give a metal moments that are too large, or that the real one lacks, and can choose the wrong order.", "r²SCAN puts the magnetic metals Cr, Fe and Co too low in energy beside many of their compounds, so this crystal's energy above the hull may be too high."], "caution": "Some of these results are doubtful; see the notes after them.", "structure": {"origin_choice": 2, "cell": {"a": 2.945, "c": 7.123}, "sites": [["Cu", "2c", 0.25, 0.25, 0.0833], ["Fe", "2c", 0.25, 0.25, 0.6811], ["O", "2c", 0.25, 0.25, 0.3734]], "relaxed_in": "r²SCAN", "starting_structure": "a calculated one from the Alexandria database"}, "values": {"unscreened_plasma_energy_of_free_electrons_eV": null, "polarisation_of_plasmon_and_onset": "none, as they are those of the mean ε", "lowest_plasmon_eV": null, "interband_onset_eV": null, "reflectance_percent": {"450 nm": 49, "550 nm": 40, "633 nm": 48, "650 nm": 52}, "permittivity_at_633_nm": {"ε1": -0.09, "ε2": 9.9}, "dip_in_reflectance": {"wavelength_nm": 580, "reflectance_percent": 34}, "interband_ε2": {"0.5 eV": 28, "0.75 eV": 41, "1 eV": 30, "1.25 eV": 19, "1.5 eV": 12, "2 eV": 8.8, "3 eV": 8.8, "5 eV": 5.4}, "plasmonic_quality_−ε1/ε2_at_633_nm": 0.01, "colour_CIELAB": {"L*": 71, "a*": 1, "b*": -9, "C*": 9}, "sunlight_absorbed_by_an_opaque_piece_percent": 50, "daylight_through_a_10_nm_film_percent": 34, "width_of_hyperbolic_range_eV": 0.0, "absorption_of_a_small_sphere_in_water_um2_per_um3": {"400 to 700 nm": 20, "700 to 1350 nm": 5.4}, "mean_interband_ε2_from_800_to_2500_nm": 27}, "ground_state": {"method": "r²SCAN", "program": "dft", "energy_above_hull_meV_per_atom": 286, "magnetic_order": "antiferromagnetic"}, "notes_on_the_results": {"notes": ["In this method it is a semimetal, whose few free carriers depend on how the Fermi level is smeared. Their plasma energy comes out about 0.8 eV (0.6 across c and 1.0 along c), which is too rough to count as a value, and the plasmon gets none either.", "Up to 8 eV, the mean ε₂ of the transitions between bands has local peaks of 41 at 0.8 eV, 23 at 1.7 eV, 19 at 2.5 eV and 6.1 at 5.3 eV. It is already over 1 at 0.3 eV, the lowest energy that is looked at, so no onset is given.", "At 633 nm, by axis, ε is −4.5 + 9.6i across c and 8.7 + 11i along c. Depending on the polarisation, it reflects 54% across c and 37% along c, a contrast of 16 points by the unrounded values.", "Between 0.5 and 5 eV, a small sphere of it in water absorbs with its most prominent peak at 3.96 eV, where its cross-section for each volume is 61 μm² per μm³ and ε is −1.5 + 4.4i for the polarisation that absorbs most. The sphere's plasmon needs ε₁ near −3.5 and a small ε₂.", "From 5.43 eV to 6.72 eV, ε₁ is negative for one polarisation and positive for another, and that is the widest of several such stretches. But to count as hyperbolic it has to be larger in size than ε₂ in both, and no such range is 0.05 eV wide. Within that stretch it comes nearest at 6.03 eV, where ε is 1.1 + 3.8i across c and −1.2 + 4.1i along c.", "The remaining notes are on the crystal's structure and ground state.", "The crystal's relaxation began in space group Pmmn with 6 atoms in the primitive cell, and ended within 0.03 Å of the higher symmetry of space group P4/nmm."]}, "run_times": {"this_property": ["r²SCAN single point with independent-particle optics (6 atoms, 1,352 k-points, 676-point k-mesh for the optics, 74 bands, k·p interpolation between the k-points, spin-polarised): 2.0 min on 4 vCPUs (AMD EPYC)."]}}